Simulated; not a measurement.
{"material": "amorphous Al₄₂Mg₂₄Hf₂₂Y₁₂ oxide", "family": "amorphous high-κ oxides", "design": {"base": "Al", "second": "Y", "second_percent": 12, "third": "Mg", "third_percent": 24, "fourth": "Hf", "fourth_percent": 22, "nitrogen": 0}, "nominal_atomic_percent": {"Al": 16.87, "Hf": 8.84, "Mg": 9.64, "O": 59.84, "Y": 4.82}, "method": "One cell of this glass, which learned potentials quenched from the melt and DFT then relaxed. One cell's values scatter about the glass's. Springs kept the hot anions from pairing. So fast a quench leaves more disorder than a real glass has, and the composition may really crystallise or unmix. VASP then calculated the cells in r²SCAN+rVV10 at one k-point, without spin. A learned potential proposes how the ions follow a strain or a field, and directions in which it slides are pinned. That can leave one cell's modulus a fifth too high. The moduli are Voigt's averages, an upper bound. Neighbours are counted within 1.32 times the cation's usual distance to its three nearest anions, and their means are over the cations. The mean bond length averages each kind of bond's median. The formation energy is from the elements' crystals and molecules, with no correction. The electrons' responses are plain r²SCAN's. The spectrum is of independent electrons on a finer mesh, with the empty bands raised by HSE06's shift. Tauc's line is fitted where α is 30,000 to 200,000 per cm, and no gap is given where it ends well below the cells' lowest transitions. The index is at 633 nm, from ε∞ in a finite field, with that spectrum's dispersion.", "check_against_measurements": {"summary": "Against measurements on dense films and bulk glasses of oxides and oxynitrides, this method's mean error, and its root-mean-square error in a change, were: density 1% low and 5% (45 cases); Young's modulus 18% low and 21% (29 cases); index 1% high and 3% (34 cases); dielectric constant κ 3% low and 37% (76 cases); Tauc gap 13% low and 23% (31 cases, and 1 with no value). Over amorphous materials of all sorts, they were 1% high and 2% for 50 bond lengths, and 1% high and 13% for 53 coordination numbers. No formation energy or thermal conductivity was compared.", "properties": {"density": {"bar": "met", "least_change_taken_as_resolved": "12%"}, "Young's modulus": {"bar": "missed, with an error in a change of 21% (23% among films), against a bar of 11% and 64% for predicting no change", "least_change_taken_as_resolved": "26%"}, "refractive index": {"bar": "missed, with an error in a change of 4.1% among films, against a bar of 3.5% and 19% for predicting no change", "least_change_taken_as_resolved": "7%"}, "dielectric constant κ": {"bar": "missed, with an error in a change of 37% (45% among films), against a bar of 15% and 90% for predicting no change", "least_change_taken_as_resolved": "57%"}, "Tauc gap": {"bar": "missed, with an error in a change of 23%, against a bar of 9% and 39% for predicting no change", "least_change_taken_as_resolved": "26%"}, "mean bond length": {"bar": "missed, with an error in a change of 2.7% among films, against a bar of 2% and 22% for predicting no change", "least_change_taken_as_resolved": "4%"}, "mean coordination number": {"bar": "missed, with an error in a change of 13% (15% among films), against a bar of 10% and 69% for predicting no change", "least_change_taken_as_resolved": "17%"}}}, "atoms_in_the_cell": {"Al": 17, "Hf": 9, "Mg": 9, "O": 60, "Y": 5}, "density_g_per_cm3": 5.403, "youngs_modulus_gpa": 162.83, "mean_coordination": 5.575, "mean_bond_length_angstrom": 2.035, "formation_energy_ev_per_atom": -3.401, "static_dielectric_constant": 13.78, "refractive_index": 1.858, "tauc_gap_ev": 5.506, "bulk_modulus_gpa": 127.312, "shear_modulus_gpa": 63.267, "electronic_dielectric_constant": 3.375, "hse06_gap_between_levels_at_gamma_ev": 5.103, "failures": [], "structure_from_the_learned_potential": {"cubic_cell_side_angstrom": 10.444, "positions_angstrom": {"Al": [[2.735, 0.748, 5.323], [6.743, 1.48, 1.18], [8.882, 4.104, 1.357], [1.757, 1.889, 10.067], [1.813, 3.007, 6.394], [2.818, 4.242, 3.517], [5.315, 1.834, 4.299], [5.234, 9.368, 6.2], [0.602, 9.058, 3.66], [4.79, 6.583, 4.324], [0.057, 3.743, 9.117], [9.672, 7.878, 1.609], [9.925, 4.963, 6.796], [2.203, 5.812, 8.06], [4.812, 9.347, 0.587], [1.389, 6.447, 4.17], [2.144, 8.559, 6.562]], "Hf": [[6.893, 3.912, 9.365], [3.886, 3.97, 10.215], [10.332, 1.246, 4.459], [7.019, 6.587, 6.739], [9.683, 0.894, 0.974], [0.067, 0.472, 8.083], [7.3, 1.279, 6.662], [6.581, 6.953, 1.165], [9.368, 6.393, 9.59]], "Mg": [[4.339, 9.381, 3.33], [7.781, 3.671, 4.79], [9.359, 8.672, 6.385], [2.756, 0.897, 2.184], [0.077, 4.015, 3.659], [1.548, 5.525, 0.848], [8.882, 6.377, 4.136], [1.85, 9.267, 0.384], [4.289, 7.552, 8.835]], "O": [[7.962, 0.218, 1.809], [3.38, 4.14, 1.776], [5.404, 5.336, 0.311], [4.355, 3.479, 4.108], [3.408, 2.069, 6.376], [5.866, 0.093, 7.55], [5.858, 2.94, 0.461], [2.629, 4.532, 6.939], [10.356, 2.041, 9.619], [1.347, 5.153, 2.81], [3.921, 0.818, 3.893], [8.526, 7.439, 8.009], [0.216, 5.547, 5.207], [0.434, 5.88, 8.145], [8.638, 4.495, 3.11], [6.253, 2.702, 5.582], [8.351, 5.114, 5.963], [6.287, 2.04, 2.851], [10.386, 9.468, 1.95], [4.93, 8.269, 4.749], [7.427, 2.319, 8.287], [3.573, 9.276, 9.655], [1.604, 0.128, 3.877], [8.794, 2.103, 5.362], [8.884, 4.572, 8.639], [1.05, 1.202, 6.167], [8.367, 7.861, 0.192], [6.206, 0.119, 5.043], [1.956, 0.819, 8.663], [10.288, 4.599, 0.363], [4.818, 3.182, 8.601], [9.508, 10.146, 9.71], [3.007, 5.872, 9.655], [1.296, 0.771, 0.906], [5.747, 8.054, 7.341], [3.148, 5.92, 4.267], [5.811, 8.838, 2.089], [8.658, 10.322, 7.214], [7.879, 5.325, 0.471], [0.447, 7.233, 0.379], [0.265, 3.41, 7.274], [7.992, 7.769, 5.295], [3.441, 1.907, 0.227], [8.163, 7.422, 2.557], [5.651, 6.219, 2.835], [10.165, 2.189, 2.71], [8.273, 2.553, 0.756], [9.614, 9.794, 4.528], [0.642, 9.116, 7.313], [1.86, 3.626, 9.599], [6.234, 5.25, 8.034], [3.408, 9.82, 6.313], [1.599, 8.114, 4.925], [5.755, 8.022, 10.117], [2.907, 7.27, 7.406], [1.617, 3.132, 4.548], [3.324, 9.48, 1.722], [0.134, 7.357, 3.179], [5.724, 5.68, 5.464], [5.895, 0.272, 0.027]], "Y": [[7.421, 9.318, 9.121], [4.186, 0.903, 8.725], [4.72, 4.029, 6.543], [7.461, 9.309, 3.551], [5.55, 4.106, 2.292]]}}, "structure_relaxed_by_dft": {"cubic_cell_side_angstrom": 10.427, "positions_angstrom": {"Al": [[2.739, 0.735, 5.302], [6.724, 1.487, 1.181], [8.868, 4.094, 1.349], [1.75, 1.88, 10.058], [1.815, 2.989, 6.389], [2.797, 4.23, 3.514], [5.298, 1.83, 4.292], [5.221, 9.356, 6.185], [0.589, 9.042, 3.664], [4.776, 6.573, 4.325], [0.066, 3.741, 9.11], [9.649, 7.874, 1.609], [9.891, 4.932, 6.799], [2.204, 5.798, 8.053], [4.813, 9.332, 0.569], [1.375, 6.435, 4.178], [2.143, 8.545, 6.567]], "Hf": [[6.884, 3.896, 9.354], [3.874, 3.97, 10.211], [10.335, 1.255, 4.433], [7.01, 6.579, 6.727], [9.658, 0.888, 0.968], [0.067, 0.491, 8.063], [7.293, 1.271, 6.635], [6.566, 6.941, 1.157], [9.363, 6.39, 9.578]], "Mg": [[4.329, 9.35, 3.305], [7.751, 3.661, 4.772], [9.363, 8.655, 6.379], [2.748, 0.884, 2.154], [0.06, 4.01, 3.663], [1.558, 5.524, 0.87], [8.867, 6.358, 4.131], [1.868, 9.224, 0.33], [4.304, 7.542, 8.802]], "O": [[7.928, 0.233, 1.805], [3.358, 4.157, 1.778], [5.39, 5.34, 0.321], [4.334, 3.471, 4.101], [3.414, 2.057, 6.355], [5.859, 0.094, 7.53], [5.837, 2.944, 0.472], [2.623, 4.514, 6.937], [10.34, 2.043, 9.623], [1.327, 5.142, 2.819], [3.919, 0.804, 3.872], [8.514, 7.428, 7.996], [0.202, 5.527, 5.209], [0.437, 5.852, 8.14], [8.609, 4.489, 3.101], [6.236, 2.698, 5.575], [8.324, 5.088, 5.963], [6.286, 2.056, 2.857], [10.305, 9.477, 1.99], [4.929, 8.258, 4.736], [7.419, 2.301, 8.271], [3.583, 9.266, 9.608], [1.61, 0.119, 3.86], [8.794, 2.112, 5.336], [8.874, 4.559, 8.619], [1.052, 1.19, 6.149], [8.357, 7.849, 0.2], [6.197, 0.121, 5.034], [1.959, 0.847, 8.632], [10.271, 4.612, 0.36], [4.821, 3.177, 8.598], [9.481, 10.129, 9.684], [3.002, 5.868, 9.65], [1.288, 0.713, 0.875], [5.741, 8.046, 7.319], [3.134, 5.914, 4.265], [5.804, 8.823, 2.072], [8.651, 10.305, 7.194], [7.861, 5.312, 0.461], [0.46, 7.241, 0.382], [0.268, 3.38, 7.27], [7.994, 7.75, 5.285], [3.423, 1.902, 0.263], [8.149, 7.388, 2.554], [5.636, 6.221, 2.835], [10.165, 2.204, 2.67], [8.248, 2.557, 0.73], [9.602, 9.792, 4.547], [0.654, 9.107, 7.337], [1.861, 3.618, 9.591], [6.223, 5.255, 8.035], [3.405, 9.797, 6.3], [1.572, 8.098, 4.942], [5.753, 8.013, 10.083], [2.913, 7.248, 7.395], [1.6, 3.109, 4.54], [3.323, 9.449, 1.692], [0.136, 7.347, 3.171], [5.719, 5.665, 5.451], [5.876, 0.289, 0.027]], "Y": [[7.417, 9.305, 9.088], [4.192, 0.913, 8.709], [4.72, 4.022, 6.54], [7.461, 9.285, 3.546], [5.54, 4.112, 2.301]]}}, "run_times": ["melt and quench on the learned potential PET-MAD-S 1.6, 6 runs (100 to 102 atoms): 4,485 to 7,613 s each on 4 vCPUs (AMD EPYC).", "r²SCAN+rVV10 relaxation in VASP, 6 runs (100 to 102 atoms): 205 to 399 s each on 16 vCPUs (AMD EPYC, Intel Xeon).", "r²SCAN response to a field in VASP, 4 runs (100 to 102 atoms): 962 to 1,558 s each on 16 vCPUs (AMD EPYC).", "r²SCAN+rVV10 force constants in VASP, 4 runs (100 to 102 atoms): 460 to 736 s each on 16 vCPUs (AMD EPYC, Intel Xeon).", "r²SCAN+rVV10 elastic constants in VASP, 6 runs (100 to 102 atoms): 675 to 1,078 s each on 16 vCPUs (AMD EPYC, Intel Xeon).", "HSE06 levels in VASP, 4 runs (100 to 102 atoms): 120 to 237 s each on 16 vCPUs (AMD EPYC, Intel Xeon).", "r²SCAN optical spectrum in VASP, 4 runs (100 to 102 atoms): 388 to 917 s each on 16 vCPUs (AMD EPYC, Intel Xeon)."]}